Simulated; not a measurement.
{"formula": "La4Ag3In2", "space_group": "C2/m", "property": "Bader charges", "method": {"name": "r²SCAN, with Bader's analysis of the density", "program": "our DFT code", "known_error": "In our tests on over 100 crystals, our DFT code's and VASP's mean charges of an element differed by 0.01 e in the median, and by about 0.3 e at most, in perchlorates, where our DFT code's match a calculation with all the electrons."}, "notes": ["Sites are numbered by element in the order of the structure's list, and are given only where an element's atoms differ by 0.05 e or more.", "A Bader charge is not an oxidation state: in a salt it's usually smaller, and in an alloy it also counts how the atoms share the space.", "Our own script averages the atoms' charges, and gives any maximum of the density on a bond between two like atoms of a non-metal or metalloid to those atoms.", "Electrons between the atoms, as in an electride, count as an atom's unless the density has a maximum there."], "caution": "The crystal's structure or ground state is in some doubt; see the notes after the results.", "structure": {"cell": {"a": 10.675, "b": 5.149, "c": 9.436, "beta": 106.27}, "sites": [["La", "4i", 0.0669, 0, 0.3556], ["La", "4i", 0.3606, 0, 0.1019], ["Ag", "2a", 0, 0, 0], ["Ag", "4i", 0.3668, 0, 0.4369], ["In", "4i", 0.2661, 0, 0.7265]], "relaxed_in": "r²SCAN", "starting_structure": "a calculated one from the Alexandria database"}, "values": {"mean_charges_e": {"La": 1.23, "Ag": -0.97, "In": -1.02}, "charges_of_unlike_sites_e": {"La1": 1.28, "La2": 1.19, "Ag1": -1.21, "Ag2": -0.85}, "mean_basin_volumes_Å3": {"La": 25.4, "Ag": 27.2, "In": 32.9}}, "ground_state": {"method": "r²SCAN", "program": "our DFT code", "energy_above_hull_meV_per_atom": 41, "magnetic_order": "ferromagnetic", "kind_of_order_is_decided_in_this_method": false}, "notes_on_the_results": {"notes": ["The remaining notes are on the crystal's structure and ground state.", "The magnetic order is undecided, since the lowest states are too close to rank with confidence. DFT often gives a metal weak moments that the real one lacks, so this one's may not be real."]}, "run_times": {"this_property": ["Our DFT code, r²SCAN single point with Bader charges (9 atoms, 384 k-points, spin-polarised): 65 s on 16 vCPUs (AMD EPYC)."]}}